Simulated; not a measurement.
{"formula": "LaB6", "space_group": "Pm-3m", "property": "relaxed structure and ground state", "method": {"name": "r²SCAN0", "program": "dft", "in_general": "The crystal is relaxed with density functional theory in a plane-wave PAW code, using r²SCAN0, a hybrid of r²SCAN with a quarter of exact exchange, with spin. DFT starts from a learned potential's guess (PET-MAD or PET-OMat) where that lies near the starting structure, and from the starting structure too where the guess goes far. A few collinear magnetic orders are tried wherever a moment survives, and the relaxation keeps the starting symmetry unless such an order lowers it. All this is at 0 K, for perfectly ordered crystals, without zero-point energy, spin–orbit coupling, a Hubbard U or long-range dispersion forces. Here r²SCAN relaxes each crystal first and searches its magnetic orders. r²SCAN0 then relaxes it again on a coarser k-mesh, and its energy is corrected to the usual mesh by the change that r²SCAN shows between the two. In HSE06, where we tested it, that leaves an error of about 2 meV per atom in an insulator, and up to 20 in a metal. Where both functionals give a crystal no moments and a gap of over 0.15 eV, and r²SCAN shows that the coarser mesh displaces its structure, that is corrected in the same way."}, "notes": ["r²SCAN0 began from r²SCAN's result, and ran on a coarser k-mesh. Its energy is corrected to the usual mesh by the change that r²SCAN shows between the two, which in a metal leaves it uncertain by 5 to 20 meV per atom."], "structure": {"cell": {"a": 4.141}, "sites": [["La", "1a", 0, 0, 0], ["B", "6f", 0.2007, 0.5, 0.5]], "relaxed_in": "r²SCAN0", "starting_structure": "a measured one from the Crystallography Open Database", "before_relaxation": {"space_group": "Pm-3m", "cell": {"a": 4.157}, "sites": [["La", "1a", 0, 0, 0], ["B", "6f", 0.1985, 0.5, 0.5]]}}, "values": {"volume_Å3_per_atom": 10.14, "density_g_per_cm3": 4.77, "formation_energy_eV_per_atom": -0.643, "band_gap_eV": 0.0, "magnetic_order": "none"}, "measured": ["Measured at an unlisted temperature: a = 4.157 Å (source paper unknown; COD 2104747). The relaxed volume is 1.1% smaller. In the measured cell, the relaxed fractional coordinates put every atom within 0.01 Å of its measured place."], "notes_on_the_results": {"notes": ["Relaxed LaB₆: space group Pm-3m, 7 atoms in the primitive cell, 10.14 Å³ per atom, 4.77 g/cm³", "Neighbours: La has 24 B at 3.04 Å. B has 5 B (1 at 1.66 and 4 at 1.75 Å) and 4 La at 3.04 Å.", "Formation energy: −0.643 eV per atom, from double hcp La (space group P6_3/mmc) and α-rhombohedral B (space group R-3m).", "Magnetism: no moments.", "r²SCAN had relaxed the crystal to 10.23 Å³ per atom.", "Band gap (r²SCAN0): none, so it is a metal."]}, "run_times": {"this_calculation": ["r²SCAN single point, 6 runs (7 atoms): from 1 s (500 k-points, light settings) to 4 s (128 k-points, spin-polarised) on 4 vCPUs (AMD EPYC), summing to 13 s.", "r²SCAN relaxation (7 atoms, 500 k-points, 5 steps): 7 s on 4 vCPUs (AMD EPYC).", "r²SCAN0 relaxation (7 atoms, 256 k-points, 4 steps): 64 s on 16 vCPUs (AMD EPYC).", "Together these used 18 vCPU-minutes."]}}